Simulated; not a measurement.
{"formula": "NdMnO3", "space_group": "Pnma", "property": "orbital make-up of the electronic states", "method": {"name": "r²SCAN+U (U = 1.7 eV on Mn), with Löwdin's projections of the states", "program": "our DFT code", "known_error": "In our tests on eleven compounds of Cr to Ni, VASP's U, which acts on other orbitals than our DFT code's, gave the d states 1 to 9 points more of the valence edge, in one made the lowest empty state another band's, and moved the d states' centre up by up to 0.4 eV and the anion's p down by up to 0.6 in the five where those were compared, while another choice of orbitals often changes a share by 10 to 60% of itself."}, "notes": ["Our DFT code projects the states on free atoms' orbitals, made orthogonal by Löwdin's method, and our own script averages over energy, so counts and shares are approximate.", "A shell's centre is the mean energy of the middle 80% of its filled states, over all its element's atoms, and its marks are the means around their 10% and 90% points. Its count includes its share of the bonds, so a formally empty shell has one too.", "What a shell has below the lowest energy that is counted, as in the 2s bands of N, O and F, is left out, so its count can be short.", "Energies are from the valence-band top, and states are counted down to −12 eV. A shell may have gaps between its marks, so its centre is a mean and needn't be a level. Weight in a distant band can pull a mark far out, and the centre too.", "The U lowers the filled states of the shell that it acts on and raises the empty ones, so these figures depend on its size.", "The shares of the highest filled and the lowest empty state are means over any states that are degenerate with them. Those within 0.3 eV can differ, since a flatter band nearby can outweigh that state.", "The rest of the states lies in shells that aren't named, such as most elements' outer s, or in no orbital, as between the atoms. Most metals' empty p shells aren't projected on, so their neighbours' counts and shares take in part of that weight.", "The d shell of Nd is wide enough to take in part of the neighbours' states, so its weight in the filled states can be too high.", "The remaining notes are on the crystal's structure and ground state.", "Nd is calculated as trivalent, with its 4f electrons held in the core, so their moment and levels are left out. Its PAW file is pslibrary's, regenerated with an added f projector that was set by agreement with VASP.", "In our tests on oxides, the gap in r²SCAN with a U missed measured ones by 0.5 eV on average, and was about as often too wide as too narrow.", "r²SCAN+U can choose the wrong magnetic order, or give one to a crystal that really has none."], "caution": "The crystal's structure or ground state is in some doubt; see the notes after the results.", "values": {"filled_shells": {"Nd 5d": {"electrons_per_atom": 1.2, "centre_eV": -4.22, "lower_mark_eV": -6.0, "upper_mark_eV": -2.4}, "Mn 3d": {"electrons_per_atom": 4.9, "centre_eV": -4.24, "lower_mark_eV": -6.2, "upper_mark_eV": -1.6}, "O 2p": {"electrons_per_atom": 5.0, "centre_eV": -3.73, "lower_mark_eV": -5.9, "upper_mark_eV": -2.0}}, "shares_within_0.3_eV_of_the_valence_band_top_percent": {"O 2p": 50, "Mn 3d": 42, "Nd 5d": 1, "the rest": 6}, "shares_within_0.3_eV_of_the_conduction_band_bottom_percent": {"Mn 3d": 59, "O 2p": 27, "Nd 5d": 3, "the rest": 11}, "shares_of_the_highest_filled_state_percent": {"O 2p": 50, "Mn 3d": 42, "Nd 5d": 1, "the rest": 7}, "shares_of_the_lowest_empty_state_percent": {"Mn 3d": 62, "O 2p": 23, "Nd 5d": 3, "the rest": 12}, "other_spins_edge_below_the_valence_band_top_eV": 1.8, "other_spins_edge_above_the_conduction_band_bottom_eV": 2.07, "top_and_bottom_have_opposite_spins": false}, "structure": {"cell": {"a": 5.852, "b": 7.594, "c": 5.436}, "sites": [["Nd", "4c", 0.071, 0.25, 0.4854], ["Mn", "4a", 0, 0, 0], ["O", "4c", 0.4769, 0.25, 0.5907], ["O", "8d", 0.1838, 0.5456, 0.7145]], "relaxed_in": "r²SCAN+U (U = 1.7 eV on Mn)", "starting_structure": "a measured one from the Crystallography Open Database"}, "ground_state": {"method": "r²SCAN+U", "program": "our DFT code", "energy_above_hull_meV_per_atom": 0, "magnetic_order_without_4f_moments": "ferromagnetic"}, "notes_on_the_results": {"notes": ["The remaining notes are on the crystal's structure and ground state.", "The gap depends on the magnetic order: on the k-points of the final runs in r²SCAN+U, an order with opposed spins at +5.6 meV per Mn has a gap about 1.1 eV wider than the given order's.", "The electrons with a U may settle in several states, and this is the lowest that a search found in this cell."]}, "run_times": {"this_property": ["Our DFT code, r²SCAN+U single point with density of states (20 atoms, 120 k-points, 800-point k-mesh for the density of states, spin-polarised): 98 s on 16 vCPUs (AMD EPYC)."]}}